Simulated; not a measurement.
{"formula": "LaNi5B2", "space_group": "Immm", "property": "Bader charges", "method": {"name": "r²SCAN, with Bader's analysis of the density", "program": "our DFT code", "known_error": "In our tests on over 100 crystals, our DFT code's and VASP's mean charges of an element differed by 0.01 e in the median, and by about 0.3 e at most, in perchlorates, where our DFT code's match a calculation with all the electrons."}, "notes": ["Sites are numbered by element in the order of the structure's list, and are given only where an element's atoms differ by 0.05 e or more.", "A Bader charge is not an oxidation state: in a salt it's usually smaller, and in an alloy it also counts how the atoms share the space.", "Our own script averages the atoms' charges, and gives any maximum of the density on a bond between two like atoms of a non-metal or metalloid to those atoms.", "Electrons between the atoms, as in an electride, count as an atom's unless the density has a maximum there."], "structure": {"cell": {"a": 3.459, "b": 6.159, "c": 8.761}, "sites": [["La", "2a", 0, 0, 0], ["Ni", "2d", 0.5, 0, 0.5], ["Ni", "8l", 0, 0.1886, 0.3356], ["B", "4j", 0.5, 0, 0.273]], "relaxed_in": "r²SCAN", "starting_structure": "a calculated one from the Alexandria database"}, "values": {"mean_charges_e": {"La": 1.42, "Ni": -0.12, "B": -0.42}, "charges_of_unlike_sites_e": {"Ni1": -0.16, "Ni2": -0.11}, "mean_basin_volumes_Å3": {"La": 18.5, "Ni": 11.5, "B": 8.7}}, "ground_state": {"method": "r²SCAN", "program": "our DFT code", "energy_above_hull_meV_per_atom": 68, "magnetic_order": "none"}, "run_times": {"this_property": ["Our DFT code, r²SCAN single point with Bader charges (8 atoms, 1,152 k-points): 46 s on 4 vCPUs (AMD EPYC)."]}}